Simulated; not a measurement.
{"formula": "CeHg2In3Br6", "space_group": "C2/m", "property": "magnetic ground state among collinear orders", "method": {"name": "r²SCAN+U (U = 1 eV on Ce)", "program": "dft", "known_error": "On oxides and halides of Ce and uranium we have tested it on only two measured magnets, which are too few to give its error."}, "notes": ["The moments are spins alone, and a site's is that within a sphere whose radius is about 0.4 of its atom's shortest bond.", "The values with spin–orbit coupling rest on a further run, with no atom moved and the spins started along c. All the others leave it out. A small change in Ce's spin doesn't show that the coupling matters little.", "The electrons with a U may settle in several states, and this is the lowest that a search found in this cell. The moment on Ce is the spin alone, without the orbital moment, which opposes the spin and is usually larger."], "caution": "Some of these results are doubtful; see the notes after them.", "values": {"magnetic_order": "ferromagnetic", "kind_of_order_is_decided_in_this_method": false, "net_moment_μB_per_formula_unit": 1.0, "magnetisation_T": 0.026, "site_moments_μB": {"Ce": 1.01}, "with_spin_orbit": {"sizes_of_spin_moments_μB": {"Ce": 1.0}, "net_spin_moment_μB_per_formula_unit": 0.99}, "without_it_on_the_same_k_points": {"sizes_of_spin_moments_μB": {"Ce": 1.0}, "net_spin_moment_μB_per_formula_unit": 1.0}, "list_of_orders": [{"order": "spins opposed in all of the Ce–Ce pairs at 6.77 Å, all at 8.13 Å and half at 9.01 Å", "energy_meV_per_magnetic_atom": -204}, {"order": "spins opposed in all of the Ce–Ce pairs at 6.77 Å, none at 8.13 Å and all at 9.01 Å", "energy_meV_per_magnetic_atom": 0.0}, {"order": "spins opposed in all of the Ce–Ce pairs at 6.77 Å, none at 8.13 Å and none at 9.01 Å", "energy_meV_per_magnetic_atom": 0.0}, {"order": "parallel spins", "energy_meV_per_magnetic_atom": 0}]}, "structure": {"cell": {"a": 16.075, "b": 8.127, "c": 6.768, "beta": 95.79}, "sites": [["Ce", "2a", 0, 0, 0], ["Hg", "4i", 0.3553, 0, 0.2243], ["In", "2d", 0, 0.5, 0.5], ["In", "4e", 0.25, 0.25, 0], ["Br", "4i", 0.1356, 0, 0.7433], ["Br", "8j", 0.0923, 0.2552, 0.2364]], "relaxed_in": "r²SCAN+U (U = 1 eV on Ce)", "starting_structure": "a calculated one from the Alexandria database"}, "ground_state": {"method": "r²SCAN+U", "program": "dft", "energy_above_hull_meV_per_atom": 63}, "notes_on_the_results": {"notes": ["By their coarse meshes of k-points, the list's energies can be several meV off.", "The magnetic order is undecided, since the states that were compared may fill their orbitals differently. The values are for the one that ends lowest.", "This is the lowest state found from seven collinear starts. The list's distances and energies, per Ce, are from rougher runs with fewer k-points, on the structure relaxed from parallel spins. With the full k-points, and relaxed only where that promised a gain, the best other state lies 3.3 meV per Ce higher. The list leaves out further states, from 0.0 up.", "The rougher runs and the final ones disagree by far more than their k-points explain, so they probably reached different fillings of the orbitals. So the differences from parallel spins in the list aren't couplings of the spins, and the order is in doubt.", "The crystal comes out as a metal with its U, which suits insulators: a U favours moments, and an order of charges or orbitals that would open a gap can be missed."]}}